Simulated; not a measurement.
{"formula": "InSn2SbTe5", "space_group": "Cmc2_1", "property": "relaxed structure and formation energy", "method": {"name": "r²SCAN+rVV10", "program": "our DFT code", "known_error": "On layered crystals in our tests, it missed measured formation enthalpies by 0.08 eV per atom and volumes by 1.9% on average. Its competing phases and elements may have used any of our builds. Put on one zero, their energies agreed within 0.13 meV per atom in nine of ten, but about one magnetic run in fifty ended in another state."}, "notes": ["The values with spin–orbit coupling rest on a further run, with no atom moved. All the others leave it out. In our tests on six compounds, our DFT code and VASP differed by 0.01 eV per atom on average in the coupling's effect on the formation energy.", "The hull is built from a list of measured and predicted phases of these elements, in the same method. Most of those were relaxed by a learned potential and then loosely by DFT, which in a few left the potential's cell as it was.", "A label such as Sn1 counts that element's sites, in the structure's order.", "Our list of phases has no other structure of this formula, so none was compared.", "Without spin–orbit coupling, a narrow gap in r²SCAN+rVV10 of a compound of Sb, Te, Hg or Tl can be too wide as well as too narrow.", "With spin–orbit coupling a gap in r²SCAN+rVV10 is usually too narrow, so it needn't be nearer the real one than the gap without."], "caution": "Some of these results are doubtful; see the notes after them.", "values": {"formation_energy_eV_per_atom": -0.248, "energy_above_hull_meV_per_atom": 32, "cohesive_energy_eV_per_atom": 3.01, "band_gap_eV": 0.86, "gap_is_direct": false, "least_direct_gap_eV": 1.13, "density_g_per_cm3": 6.18, "volume_Å3_per_atom": 33.21, "magnetic_order": "none", "formation_energy_with_spin_orbit_eV_per_atom": -0.237, "band_gap_with_spin_orbit_eV": 0.69, "least_direct_gap_with_spin_orbit_eV": 0.97, "dimensions_of_bonding": 2, "is_polar": true, "nearest_neighbours_Å": {"In–Te": 2.74, "Sb–Te": 2.95, "Sn–Te": 3.0}, "neighbours": {"In": "4 Te (1 at 2.74, 2 at 2.79 and 1 at 2.84 Å) [InTe₄ tetrahedron, angles 102 to 117°]", "Sn1": "3 Te (2 at 3.00 and 1 at 3.01 Å) [SnTe₃ trigonal pyramid]", "Sn2": "4 Te (2 at 3.02 and 2 at 3.29 Å) [SnTe₄, all to one side, with angles of 74, 82, 91 and 131°; 3 more Te at 3.69 to 3.71 Å]", "Sb": "6 Te at 2.95 to 3.25 Å [SbTe₆ octahedron, uneven bonds]", "Te1": "1 In at 2.74 Å and 2 Sn at 3.02 Å", "Te2": "1 Sb at 2.95 Å and 2 Sn at 3.00 Å", "Te3": "1 In at 2.84 Å and 2 Sb at 3.03 Å", "Te4": "3 Sn (1 at 3.01 and 2 at 3.29 Å) and 2 Sb at 3.11 Å", "Te5": "2 In at 2.79 Å (102° apart) and 1 Sb at 3.25 Å"}, "shortest_distances_of_other_pairs_Å": {"In–Sb": 3.85}, "lowest_mixture_of_other_formulas": [{"formula": "SnTe", "space_group": "Fm-3m", "share_of_atoms": 0.407, "formation_energy_eV_per_atom": -0.283, "structure_is_from": "the Materials Project"}, {"formula": "SnSb6Te10", "space_group": "R-3m", "share_of_atoms": 0.315, "formation_energy_eV_per_atom": -0.151, "structure_is_by_analogy": true}, {"formula": "In2Te3", "space_group": "Cc", "share_of_atoms": 0.278, "formation_energy_eV_per_atom": -0.42, "structure_is_from": "our own calculations"}], "energy_above_that_mixture_meV_per_atom": 32}, "structure": {"cell": {"a": 4.319, "b": 19.449, "c": 14.233}, "sites": [["In", "4a", 0, 0.0545, 0], ["Sn", "4a", 0, 0.3593, 0.2413], ["Sn", "4a", 0, 0.3796, 0.8864], ["Sb", "4a", 0, 0.2982, 0.5991], ["Te", "4a", 0, 0.0182, 0.3348], ["Te", "4a", 0, 0.1465, 0.5953], ["Te", "4a", 0, 0.1958, 0.9502], ["Te", "4a", 0, 0.2049, 0.2562], ["Te", "4a", 0, 0.4645, 0.6209]], "relaxed_in": "r²SCAN+rVV10", "before_relaxation": {"source": "a calculated one from the Alexandria database", "space_group": "Cmc2_1", "cell": {"a": 4.363, "b": 19.618, "c": 14.458}, "sites": [["In", "4a", 0, 0.0514, 0], ["Sn", "4a", 0, 0.3626, 0.2319], ["Sn", "4a", 0, 0.3742, 0.8839], ["Sb", "4a", 0, 0.2999, 0.5971], ["Te", "4a", 0, 0.0218, 0.3352], ["Te", "4a", 0, 0.1477, 0.5873], ["Te", "4a", 0, 0.1934, 0.9496], ["Te", "4a", 0, 0.2075, 0.2527], ["Te", "4a", 0, 0.4643, 0.6227]]}}, "notes_on_the_results": {"notes": ["DFT reaches this structure both by itself and after a learned potential has taken the relaxation's first steps. No distortion of lower symmetry was looked for, except any that an order of spins or orbitals brings, so the crystal may be unstable against one.", "Through its 4 Te, In shares edges with 2 Sb, and corners with 2 In (In–Te–In 102°) and 2 Sn. Through its 3 Te, Sn1 shares edges with 2 Sb, and corners with 4 Sn (Sn–Te–Sn 92 to 123°). Through its 4 Te, Sn2 shares edges with 2 Sn and 1 Sb, and corners with 2 In, 2 Sn (Sn–Te–Sn 123°) and 2 Sb. Through its 6 Te, Sb shares edges with 2 In, 3 Sn and 2 Sb, and corners with 2 Sn.", "The strongest bonds, judged by their lengths, form layers, and the shortest contact between those is Sn–Te at 3.69 Å.", "The formation energy is relative to fcc In, grey Sn, rhombohedral Sb and trigonal Te.", "No moments survive from a start with parallel spins.", "The band gap is indirect, from a point near k = (0.24, 1, 0) to a point near k = (0.47, 1, 0). The least direct gap lies at a point near k = (0, 0.33, 0.25). Here k is in the reciprocal axes of the conventional cell.", "Its band edges weren't searched for again with spin–orbit coupling, so its gap with that may be too wide."]}, "run_times": {"relaxation_and_ground_state": ["The learned potential PET-MAD, first guess at the structure, which DFT may not use (18 atoms): 11 s on 4 vCPUs (AMD EPYC).", "Our DFT code, r²SCAN+rVV10 single point, 3 runs (18 atoms, 20 k-points): from 22 s to 84 s (spin-polarised) on 4 vCPUs (Intel Xeon), summing to 3.1 min.", "Our DFT code, r²SCAN+rVV10 relaxation, 4 runs (18 atoms): from 26 s (20 k-points, 7 steps) to 54 s (40 k-points, 11 steps) on 16 vCPUs (Intel Xeon), summing to 2.3 min.", "Our DFT code, r²SCAN+rVV10 single point with band energies, 3 runs (18 atoms, 80 k-points): from 25 s (bands at 11 k-points) to 56 s (bands at 59 k-points) on 16 vCPUs (Intel Xeon), summing to 2.2 min.", "Our DFT code, r²SCAN+rVV10+SOC single point with band energies (18 atoms, 20 k-points, bands at 14 k-points): 58 s on 16 vCPUs (Intel Xeon).", "Together these used 1.7 vCPU-hours."]}}